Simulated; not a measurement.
{"formula": "LaYMn2Si4", "space_group": "Pm", "property": "magnetic moments under pressure", "method": {"name": "r²SCAN, from cells of slightly less and more volume with the shape and atoms relaxed, at 0 K", "program": "dft", "known_error": "In our tests of r²SCAN on three strongly magnetic metals, the net moment's fall with pressure was within 12% of the measured one in two of them, but three times too small in YFe₂, and in 29 crystals whose d ln m/d ln V was 1 or more, another meta-GGA found no magnetic order in half, and typically differed by a factor of two in the rest."}, "notes": ["The remaining notes are on the crystal's structure and ground state.", "r²SCAN can give a metal moments that are too large, or that the real one lacks, and can choose the wrong order."], "structure": {"cell": {"a": 4.568, "b": 3.883, "c": 8.445, "beta": 99.49}, "sites": [["La", "1a", 0, 0, 0], ["Y", "1b", 0.1234, 0.5, 0.391], ["Mn", "1a", 0.6688, 0, 0.5786], ["Mn", "1b", 0.4544, 0.5, 0.802], ["Si", "1a", 0.2026, 0, 0.6597], ["Si", "1a", 0.596, 0, 0.2875], ["Si", "1b", 0.5329, 0.5, 0.1133], ["Si", "1b", 0.9193, 0.5, 0.7163]], "relaxed_in": "r²SCAN", "starting_structure": "a calculated one from the Open Quantum Materials Database"}, "values": {"log_moment_slope_with_log_volume": 1.18, "hydrostatic_bulk_modulus_GPa": 90.3}, "ground_state": {"method": "r²SCAN", "program": "dft", "energy_above_hull_meV_per_atom": 28, "magnetic_order": "antiferromagnetic"}, "notes_on_the_results": {"notes": ["With 2% less and more volume (steps of 0.02 in ln V), and the shape and atoms relaxed, in the same magnetic order, the pressure changes by +1.88 and −1.73 GPa, which is a bulk modulus of 90.3 GPa. Each 1% of volume changes a by 0.31%, b by 0.32% and c by 0.35%, and the angles too.", "The integral of the spin density's size, which is 0.91 μB per atom, changes by −2.43% when squeezed and by +2.30% when stretched, so d ln m/d ln V is 1.18."]}, "run_times": {"this_property": ["r²SCAN relaxation in a fixed cell, 7 runs (16 atoms, 330 k-points, spin-polarised): from 81 s (2 steps) to 2.5 min (4 steps) on 16 vCPUs (Intel Xeon), summing to 13 min."]}}